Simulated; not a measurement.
{"formula": "BeO", "space_group": "P6_3mc", "property": "the volume at which its energy is least, and the bulk modulus", "method": {"name": "AFQMC on the volume, starting from the crystal as relaxed in r²SCAN", "program": "Our DFT code; VASP 6.6.1", "by_quantity": ["bulk modulus: AFQMC, under hydrostatic pressure; in a supercell of 12 atoms, carried to the infinite crystal by the RPA", "volume: AFQMC; in a supercell of 12 atoms, carried to the infinite crystal by the RPA"], "in_general": "Auxiliary-field quantum Monte Carlo (AFQMC), without a constraint, in a supercell of up to 168 electrons, carried to the infinite crystal by Hartree–Fock and the random-phase approximation (RPA). It takes three volumes, without vibrations. For twelve simple crystals its volumes lay 0.9% above the measurements in Goldzak et al. (2022) on average, and r²SCAN's 1.2%. Its bulk moduli missed by 2% (at most 8%), and r²SCAN's by 3%. Our DFT code does the random walk, with harder atomic datasets than a ground state's, at their own cutoff. VASP gives Hartree–Fock and the RPA. Our own scripts choose the supercells, extrapolate in the basis and the k-mesh, and add the parts.", "caveats": ["The errors are judged from the walk's noise, and from our tests on other crystals against measurements and in larger supercells."]}, "notes": ["The errors are judged from the walk's noise, and from our tests on other crystals against measurements and in larger supercells. The curve's shape is r²SCAN's: the volume takes only its slope from AFQMC, and the bulk modulus its curvature too."], "caution": "Some of these results are doubtful; see the notes after them.", "values": {"volume_by_AFQMC_in_Å³_per_atom": 6.92, "correction_by_AFQMC_to_the_volume_in_%": 1, "bulk_modulus_by_AFQMC_in_GPa": 225}, "structure": {"cell": {"a": 2.69, "c": 4.37}, "sites": [["Be", "2b", "1/3", "2/3", 0], ["O", "2b", "1/3", "2/3", 0.3777]], "relaxed_in": "r²SCAN", "starting_structure": "a measured one from the Crystallography Open Database"}, "notes_on_the_results": {"notes": ["Our DFT code calculated the energy by auxiliary-field quantum Monte Carlo (AFQMC) at 6.20, 6.85 and 7.57 Å³ per atom, in a supercell of 12 atoms at one k-point, with a basis made from PBEsol's orbitals. VASP carried it to the infinite crystal by the random-phase approximation (RPA) on Hartree–Fock orbitals. The cell's shape changes as it does under a slight pressure in r²SCAN.", "Volume by AFQMC: 6.92 ± 0.08 Å³ per atom, with the atoms at rest, which is 1.0% larger than r²SCAN's 6.85. The difference is no more than the error, so it doesn't settle which volume is the larger.", "Bulk modulus by AFQMC: 225 ± 15 GPa, at that volume. On the same path r²SCAN gives 225 GPa, at its own volume.", "From the smallest volume to the largest, AFQMC's energy changes by −24 meV per atom, and r²SCAN's by −6. Of AFQMC's, Hartree–Fock gives 3, the RPA's correlation 13 and the walk −40.", "Found in the same way, and set against r²SCAN's, the volume with Hartree–Fock alone is about the same, and with the RPA on Hartree–Fock orbitals it is about 1% smaller."], "on_the_method": {"caveats": ["Our DFT code calculated the energy by auxiliary-field quantum Monte Carlo (AFQMC) at 6.20, 6.85 and 7.57 Å³ per atom, in a supercell of 12 atoms at one k-point, with a basis made from PBEsol's orbitals. VASP carried it to the infinite crystal by the random-phase approximation (RPA) on Hartree–Fock orbitals. The cell's shape changes as it does under a slight pressure in r²SCAN."], "uncertainty_of_the_calculation": {"bulk modulus": "15 GPa", "volume": "0.08 Å³ per atom"}}}, "run_times": {"this_calculation": ["Our DFT code, PBEsol ground state (4 atoms, 108 k-points): 2 s on 4 vCPUs (Intel Xeon).", "Our DFT code, r²SCAN relaxation in a fixed cell, 5 runs (4 atoms, 1,764 k-points): from 4 s (1 step) to 14 s (3 steps) on 4 vCPUs (Intel Xeon), summing to 38 s.", "Our DFT code, free-projection AFQMC energy with its PBEsol orbitals, 3 runs (12 atoms, 1 k-point, 48 correlated electrons, 156 orbitals): from 3.4 min to 11 min (both of those: statistical error of 0.5 meV per atom) on 16 vCPUs (Intel Xeon), summing to 19 min."]}}